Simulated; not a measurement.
{"formula": "Eu2(HPO3)3", "space_group": "P-1", "property": "relaxed structure and formation energy", "method": {"name": "r²SCAN", "program": "dft", "known_error": "On oxides and halides in our tests, it missed measured formation enthalpies by 0.07 eV per atom and volumes by 1% on average. Its competing phases and elements may have used any of our builds. Put on one zero, their energies agreed within 0.13 meV per atom in nine of ten, but about one magnetic run in fifty ended in another state."}, "notes": ["A learned potential took the relaxation's first steps, and DFT finished it. No distortion of lower symmetry was looked for, except any that an order of spins or orbitals brings, so the crystal may be unstable against one.", "The hull is built from a list of measured and predicted phases of these elements, in the same method. Most of those were relaxed by a learned potential and then loosely by DFT, which in a few left the potential's cell as it was.", "A label such as Eu1 counts that element's sites, in the structure's order.", "r²SCAN puts Eu's filled 4f levels too high, which narrows the gap of a compound of divalent Eu or closes it, and its volume can be 5% too small. It also binds trivalent Eu too weakly, by about 0.6 eV for each Eu atom beyond its usual error, in our test against measurement.", "Beside the open 4f shell of trivalent Ce, Eu or Yb, the gap in r²SCAN usually opens at the 4f levels, and was 4 to 8 times too narrow in our tests on five oxides.", "r²SCAN can choose the wrong magnetic order, or give one to a crystal that really has none."], "caution": "Some of these results are doubtful; see the notes after them.", "structure": {"cell": {"a": 7.089, "b": 8.22, "c": 9.294, "alpha": 71.44, "beta": 69.19, "gamma": 64.7}, "sites": [["Eu", "2i", 0.1673, 0.2697, 0.4059], ["Eu", "2i", 0.2226, 0.7456, 0.8123], ["H", "2i", 0.2332, 0.2401, 0.7994], ["H", "2i", 0.4334, 0.126, 0.9941], ["H", "2i", 0.4604, 0.6635, 0.3455], ["P", "2i", 0.0545, 0.231, 0.7752], ["P", "2i", 0.33, 0.2934, 0.044], ["P", "2i", 0.3693, 0.7829, 0.4504], ["O", "2i", 0.0238, 0.5983, 0.3491], ["O", "2i", 0.1012, 0.3048, 0.1439], ["O", "2i", 0.139, 0.0657, 0.6959], ["O", "2i", 0.1063, 0.7842, 0.0672], ["O", "2i", 0.1657, 0.747, 0.5658], ["O", "2i", 0.3396, 0.4397, 0.8969], ["O", "2i", 0.3229, 0.9767, 0.3572], ["O", "2i", 0.4448, 0.2893, 0.1582], ["O", "2i", 0.4777, 0.2699, 0.4459]], "relaxed_in": "r²SCAN", "before_relaxation": {"source": "a calculated one from the Materials Project", "space_group": "P-1", "cell": {"a": 7.235, "b": 8.407, "c": 9.666, "alpha": 70.54, "beta": 68.28, "gamma": 65.03}, "sites": [["Eu", "2i", 0.1572, 0.2718, 0.406], ["Eu", "2i", 0.2235, 0.747, 0.8182], ["H", "2i", 0.2203, 0.2378, 0.7884], ["H", "2i", 0.4377, 0.1295, 0.997], ["H", "2i", 0.4827, 0.6675, 0.3587], ["P", "2i", 0.0381, 0.2312, 0.7731], ["P", "2i", 0.3286, 0.2922, 0.0471], ["P", "2i", 0.3776, 0.7841, 0.4608], ["O", "2i", 0.0363, 0.6011, 0.3499], ["O", "2i", 0.1057, 0.2918, 0.1484], ["O", "2i", 0.1097, 0.0665, 0.7035], ["O", "2i", 0.117, 0.7788, 0.0688], ["O", "2i", 0.1783, 0.7392, 0.5697], ["O", "2i", 0.3268, 0.4403, 0.9035], ["O", "2i", 0.3267, 0.9766, 0.3689], ["O", "2i", 0.4399, 0.2951, 0.1547], ["O", "2i", 0.4799, 0.2586, 0.436]]}}, "values": {"formation_energy_eV_per_atom": -2.268, "energy_above_hull_meV_per_atom": 61, "cohesive_energy_eV_per_atom": 5.04, "band_gap_eV": 0.43, "gap_is_direct": false, "least_direct_gap_eV": 0.48, "density_g_per_cm3": 4.03, "volume_Å3_per_atom": 13.2, "magnetic_order": "ferromagnetic", "kind_of_order_is_decided_in_this_method": false, "net_moment_μB_per_formula_unit": 12.0, "dimensions_of_bonding": 3, "is_polar": false, "nearest_neighbours_Å": {"H–P": 1.4, "P–O": 1.51, "Eu–O": 2.25}, "neighbours": {"Eu1": "8 O at 2.30 to 2.67 Å", "Eu2": "7 O at 2.25 to 2.57 Å [distorted EuO₇ pentagonal bipyramid]", "H1, H2 and H3": "1 P at 1.40 Å", "P1, P2 and P3": "1 H at 1.40 Å and 3 O at 1.51 to 1.54 Å", "O1, O2, O3, O5, O8 and O9": "1 P at 1.54 Å and 2 Eu at 2.34 to 2.67 Å", "O4, O6 and O7": "1 P at 1.51 Å and 1 Eu at 2.25 to 2.30 Å"}, "lowest_mixture_of_other_formulas": [{"formula": "Eu2P3O10", "space_group": "Cm", "share_of_atoms": 0.637, "formation_energy_eV_per_atom": -2.863, "structure_is_by_analogy": true}, {"formula": "Eu5(PO4)4", "space_group": "P-1", "share_of_atoms": 0.163, "formation_energy_eV_per_atom": -3.07, "structure_is_by_analogy": true}, {"formula": "H2", "share_of_atoms": 0.108}, {"formula": "PH3", "space_group": "Pnma", "share_of_atoms": 0.091, "formation_energy_eV_per_atom": -0.032, "structure_is_from": "our own calculations"}], "energy_above_that_mixture_meV_per_atom": 61}, "notes_on_the_results": {"notes": ["The lowest orders that were compared lie within 1 meV per magnetic atom of each other, so in this method the crystal would order only below about 10 K, if at all, unless other pairs of spins couple more strongly.", "Through its 8 O, Eu1 shares edges with 3 Eu and 2 P, and corners with 1 Eu and 4 P. Through its 7 O, Eu2 shares edges with 2 Eu and 1 P, and corners with 1 Eu and 5 P. Through its 1 H and 3 O, each P shares an edge with 1 Eu, and corners with 3 Eu.", "Without a learned potential's first steps, DFT ends in a similar structure, which isn't clearly lower.", "The formation energy is relative to distorted bcc Eu (antiferromagnetic in r²SCAN), H₂ molecules, black P (measured enthalpies usually start from red P or else from white P, which lies higher) and O₂ molecules.", "No other structure of this formula was found to lie lower.", "Its Eu has a moment of about 6 μB, which marks it as trivalent, or nearly so. The real trivalent ion has no moment in its ground state, since its orbital moment, which is left out here, cancels its spin. r²SCAN also puts its one empty majority-spin 4f level at or just above the Fermi level, which closes any real gap or makes it far too narrow.", "The magnetic order is undecided, since the lowest states are too close to rank with confidence.", "The band gap is indirect, from Γ to the zone-boundary point k = (0.5, 0.5, 0.5). Both edges of the gap belong to the majority spin. The least direct gap within one spin lies at a point near k = (0.06, 0.27, 0.29). Here k is in the reciprocal axes of the conventional cell."]}, "run_times": {"relaxation_and_ground_state": ["The learned potential PET-OMat, first guess at the structure, which DFT may not use (34 atoms): 23 s on 4 vCPUs (AMD EPYC).", "r²SCAN single point, 87 runs (spin-polarised): from 20 s (34 atoms, 48 k-points, light settings) to 3.3 min (68 atoms, 48 k-points) on 16 vCPUs (Intel Xeon), summing to 72 min.", "r²SCAN relaxation, 3 runs (34 atoms, spin-polarised): from 56 s (48 k-points, 5 steps) to 92 s (24 k-points, 7 steps) on 16 vCPUs (Intel Xeon), summing to 3.9 min.", "r²SCAN single point with band energies, 2 runs (34 atoms, 96 k-points, spin-polarised): 76 s (bands at 178 k-points) and 2.7 min (bands at 52 k-points) on 16 vCPUs (Intel Xeon).", "Together these used 21 vCPU-hours."]}}